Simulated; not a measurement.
{"formula": "BiB4O6(OH)3", "space_group": "P-1", "property": "Seebeck coefficient against doping and temperature", "of": {"carriers": "holes"}, "method": {"name": "Boltzmann equation at a constant relaxation time, on r²SCAN's bands with spin–orbit coupling and without rVV10", "program": "The DFT code and BoltzTraP2 26.3.1", "known_error": "In our only tests with gaps over 1 eV in r²SCAN, on three oxides and TiCoSb, whose gaps reach 2.2 eV, it fell short of all 14 measured coefficients, typically by a third. Our checks add no k-points between the lines that a note describes, so a value can occasionally be off by several times what they show, above all where many bands cross near an edge, as in a supercell."}, "notes": ["Each mass is that of one parabolic band with as many holes and the same conductivity or Seebeck coefficient.", "While one sign of carrier conducts, the coefficient depends on how the relaxation time changes with energy, and not on its length. The second set of values has scattering in proportion to the density of states, which in doped crystals missed measurements by more, nearly always falling short, and sometimes had the wrong sign.", "The highest power factor is sought among the dopings of 10¹⁷ to 10²¹ per cm³ that give the coefficient the carriers' own sign, and leave the Fermi level within 0.5 eV of the gap.", "Doping only moves the Fermi level in the static crystal's bands, which is crude at 10²¹ per cm³. Phonon drag and polarons are left out, and whether the crystal can be so doped or so heated isn't calculated.", "The remaining notes are on the crystal's structure and ground state.", "Without spin–orbit coupling, a wide gap in r²SCAN+rVV10 of an oxide of Bi is typically within about 10% of the measured edge of absorption.", "With spin–orbit coupling a gap in r²SCAN+rVV10 is usually too narrow, so it needn't be nearer the real one than the gap without."], "caution": "Some of these results are doubtful; see the notes after them.", "structure": {"cell": {"a": 4.272, "b": 8.506, "c": 10.426, "alpha": 113.29, "beta": 101.49, "gamma": 90.74}, "sites": [["Bi", "2i", 0.1663, 0.3275, 0.0448], ["H", "2i", 0.0519, 0.3569, 0.785], ["H", "2i", 0.0864, 0.9168, 0.3893], ["H", "2i", 0.4646, 0.5587, 0.3979], ["B", "2i", 0.0093, 0.1108, 0.2441], ["B", "2i", 0.114, 0.7862, 0.5122], ["B", "2i", 0.2508, 0.6231, 0.6543], ["B", "2i", 0.4546, 0.95, 0.1356], ["O", "2i", 0.0219, 0.103, 0.3848], ["O", "2i", 0.0854, 0.721, 0.751], ["O", "2i", 0.1199, 0.4395, 0.8852], ["O", "2i", 0.1365, 0.8039, 0.3905], ["O", "2i", 0.2223, 0.031, 0.8656], ["O", "2i", 0.2448, 0.6447, 0.5284], ["O", "2i", 0.3163, 0.7866, 0.0603], ["O", "2i", 0.3196, 0.093, 0.2086], ["O", "2i", 0.4192, 0.4985, 0.6776]], "relaxed_in": "r²SCAN+rVV10", "starting_structure": "a calculated one from the Open Quantum Materials Database"}, "values": {"net_doping_per_cm3": [1e+18, 1e+19, 1e+20, 1e+21], "seebeck_coefficient_microvolt_per_K": {"300 K": [681, 482, 284, 91], "600 K": [738, 540, 342, 146], "900 K": [769, 571, 372, 174]}, "seebeck_coefficient_with_scattering_by_density_of_states_microvolt_per_K": {"300 K": [674, 476, 278, 80], "600 K": [727, 529, 330, 133], "900 K": [763, 564, 366, 171]}, "seebeck_coefficient_by_axis_microvolt_per_K": {"best conducting": {"300 K": [681, 483, 284, 89], "600 K": [737, 539, 340, 144], "900 K": [766, 568, 370, 171]}, "second": {"300 K": [690, 491, 294, 100], "600 K": [749, 550, 352, 156], "900 K": [781, 583, 384, 186]}, "third": {"300 K": [622, 424, 224, 28], "600 K": [678, 479, 281, 89], "900 K": [719, 521, 323, 132]}}, "conductivity_over_relaxation_time_1e18_per_ohm_m_s": {"300 K": [0.0073, 0.073, 0.73, 6.6], "600 K": [0.0064, 0.064, 0.64, 5.9], "900 K": [0.0057, 0.057, 0.56, 5.3]}, "conductivity_over_relaxation_time_by_axis_1e18_per_ohm_m_s": {"best conducting": {"300 K": [0.017, 0.17, 1.7, 15], "600 K": [0.015, 0.15, 1.4, 13], "900 K": [0.013, 0.13, 1.3, 12]}, "second": {"300 K": [0.0045, 0.045, 0.45, 4.5], "600 K": [0.0043, 0.043, 0.43, 4.1], "900 K": [0.004, 0.04, 0.4, 3.8]}, "third": {"300 K": [0.00074, 0.0073, 0.068, 0.33], "600 K": [0.0004, 0.0039, 0.038, 0.25], "900 K": [0.00027, 0.0027, 0.026, 0.2]}}, "fermi_level_below_the_valence_band_top_eV": {"300 K": [-0.15, -0.09, -0.03, 0.06], "600 K": [-0.34, -0.22, -0.1, 0.04], "900 K": [-0.55, -0.37, -0.19, 0.01]}, "conductivity_mass_in_electron_masses": {"300 K": [3.8, 3.8, 3.9, 4.3], "600 K": [4.4, 4.4, 4.4, 4.8], "900 K": [5.0, 5.0, 5.0, 5.3]}, "seebeck_mass_in_electron_masses": {"300 K": [4.3, 4.3, 4.2, 3.2], "600 K": [3.3, 3.3, 3.3, 2.9], "900 K": [2.8, 2.8, 2.8, 2.5]}, "highest_power_factor_over_relaxation_time_1e10_W_per_m_K2_s": {"300 K": 7.8, "600 K": 13, "900 K": 16}, "doping_at_that_power_factor_per_cm3": {"300 K": 4e+20, "600 K": 7e+20, "900 K": 9e+20}, "seebeck_coefficient_at_that_power_factor_microvolt_per_K": {"300 K": 175, "600 K": 178, "900 K": 184}, "gap_of_these_bands_eV": 4.27}, "ground_state": {"method": "r²SCAN+rVV10", "program": "dft", "energy_above_hull_meV_per_atom": 15, "magnetic_order": "none"}, "notes_on_the_results": {"notes": ["The bands have a gap of 4.27 eV, against a gap of 4.96 eV without spin–orbit coupling.", "Within 0.3 eV of their top, the valence bands have maxima at the zone-boundary point k = (0.5, 0.5, −0.5) (one valley) and at the zone-boundary point k = (0.5, 0, 0) (one valley, 0.19 eV lower). Here k is in the reciprocal axes of the conventional cell. Valleys with a barrier of under 15 meV between them count as one. Where two bands cross, the interpolation can make the crossing look like a valley.", "The sums count the calculated bands' states within 1.2 eV of the band edges, with BoltzTraP2's limit on the Fermi function's argument (fd._FD_XMAX) set to 60. For the second set, our script finds the mean squared velocity at each energy in bins of 0.005 meV, on up to eight randomly shifted k-meshes.", "BoltzTraP2 interpolated the bands from 1,236 k-points that symmetry leaves distinct, and misses further points near the edges by about 1 meV. The crystal's lattice planes lie up to 9.3 Å apart, so each k-point near a band edge was put on a line of 16 across the zone, at right angles to those planes. As a check, the sums were repeated with lines of half as many, and with a Fourier series that is smoother from one line to the next, each time with other random shifts. That changes the given tables of Seebeck coefficients and conductivities by 1% or less, with a coefficient's size taken as at least 86 μV/K and at most 500.", "The values without an axis are for grains of all orientations side by side. In so low a symmetry the axes are the conductivity's principal ones, which are found anew at each doping and temperature. It can conduct under 5% as well along the third as it does at best, so the coefficient there is of little use."]}, "run_times": {"this_property": ["r²SCAN single point, 2 runs (34 atoms): 8 s (36 k-points) and 18 s (128 k-points) on 16 vCPUs (AMD EPYC).", "r²SCAN single point with band energies, 3 runs (34 atoms, 36 k-points): from 10 s (bands at 22 k-points) to 25 s (bands at 15 k-points) on 16 vCPUs, summing to 55 s.", "r²SCAN+SOC single point with band energies, 2 runs (34 atoms, 36 k-points): 53 s (bands at 68 k-points) and 2.6 min (bands at 202 k-points) on 16 vCPUs (AMD EPYC).", "r²SCAN+SOC single point with band energies, 5 runs (34 atoms, 36 k-points): from 2.9 min to 5.2 min (both of those: bands at 202 k-points) on 16 vCPUs (Intel Xeon), summing to 20 min.", "BoltzTraP2, band interpolation and Boltzmann transport, 3 runs (34 atoms, 10 bands): from 15 s (620 irreducible k-points) to 28 s (1,236 irreducible k-points) on 4 vCPUs (AMD EPYC), summing to 68 s.", "BoltzTraP2, band interpolation and search for valleys (34 atoms, 10 bands, 230 irreducible k-points): 2 s on 4 vCPUs (Intel Xeon).", "Together these used 6.6 vCPU-hours."]}}